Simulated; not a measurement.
{"formula": "BaTiTeO6", "space_group": "P-31c", "property": "band gap", "method": {"name": "HSE06, without phonons or spin–orbit coupling, but for the values that name the coupling", "program": "dft"}, "notes": ["The change that spin–orbit coupling makes to the gap is from HSE06 made self-consistent with it."], "values": {"band_gap_eV": 4.27, "gap_type": "direct", "valence_top_at": "Γ", "conduction_bottom_at": "Γ", "least_direct_gap_eV": 4.27, "band_gap_with_spin_orbit_eV": 4.26, "least_direct_gap_with_spin_orbit_eV": 4.26}, "structure": {"cell": {"a": 5.233, "c": 11.494}, "sites": [["Ba", "2b", 0, 0, 0], ["Ti", "2c", "1/3", "2/3", 0.25], ["Te", "2d", "2/3", "1/3", 0.25], ["O", "12i", 0.0058, 0.3938, 0.6548]], "relaxed_in": "r²SCAN", "starting_structure": "a calculated one from the Alexandria database"}, "ground_state": {"method": "r²SCAN", "program": "dft", "energy_above_hull_meV_per_atom": 0, "band_gap_eV": 3.05, "band_gap_with_spin_orbit_eV": 3.05, "magnetic_order": "none"}, "notes_on_the_results": {"on_the_method": {"known_error": "In our tests on 35 oxides of early transition metals to which it gave over 4 eV, HSE06's gap was always wider than the measured one, mostly an edge of absorption, by 1.0 eV on average."}}, "run_times": {"this_property": ["HSE06 single point (18 atoms, 32 k-points): 20 s on 16 vCPUs (AMD EPYC).", "HSE06+SOC single point (18 atoms, 32 k-points): 1.9 min on 16 vCPUs (AMD EPYC).", "Together these used 37 vCPU-minutes."]}}